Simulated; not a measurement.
{"formula": "YMn2P2", "space_group": "I4/mmm", "property": "magnetocrystalline anisotropy and orbital moments", "method": {"name": "r²SCAN with spin–orbit coupling, in the projected form, by second variation, summed by tetrahedra", "program": "dft", "known_error": "On 20 ferromagnetic metals in our tests, given their measured structures and orders, it had the measured easy direction for 16 and the anisotropy constant within a factor of two for 10, but another order can reverse its sign. r²SCAN has no unique form for spins that can tilt. On 60 random magnets with small cells, in the DFT code but with smearing, older PAW data and coarser k-meshes, the spin–orbit part in its multicollinear form, which we trust less, differed from the projected form's by a median of 21%, and had the other sign for 6. In the projected form, second variation came within 10% of self-consistent runs for 56 of the 58 of those that had both."}, "notes": ["In the calculated order, spins are opposed in half of the Mn–Mn pairs at 2.68 Å and in half at 3.79 Å. The real crystal's pattern can be another.", "The anisotropy is for 0 K, and includes the dipolar energy. We haven't tested the orbital moments against measurements.", "The remaining notes are on the crystal's structure and ground state.", "A non-collinear magnetic order, of which none was calculated, may be lower.", "r²SCAN can give a metal moments that are too large, or that the real one lacks, and can choose the wrong order."], "caution": "The crystal's structure or ground state is in some doubt; see the notes after the results.", "structure": {"cell": {"a": 3.79, "c": 11.211}, "sites": [["Y", "2a", 0, 0, 0], ["Mn", "4d", 0, 0.5, 0.25], ["P", "4e", 0, 0, 0.3736]], "relaxed_in": "r²SCAN", "starting_structure": "a calculated one from the Alexandria database"}, "values": {"anisotropy_constant_MJ_per_m3": 0.55, "anisotropy_energy_meV_per_magnetic_atom": 0.14, "easy_axis": "[0 1 0.59]", "hard_axis": "[0 1 −0.19]", "direction_is_clear_of_the_k_point_error": true, "orbital_moments_μB": {"spins along [0 1 0.59]": {"Y": 0.002, "Mn": 0.02}, "spins along a": {"Y": -0.003, "Mn": 0.014}}}, "ground_state": {"method": "r²SCAN", "program": "dft", "energy_above_hull_meV_per_atom": 152, "magnetic_order": "antiferromagnetic"}, "notes_on_the_results": {"notes": ["Spin–orbit coupling is added to the collinear state by second variation. In r²SCAN the spin moments within atomic spheres are Y ±0.03, Mn ±2.90 μB.", "The easiest direction is [0 1 0.59]. Spins along a cost 0.137 meV per magnetic atom more, and along [0 1 −0.19], the hardest, 0.186. The barrier between the first two is K = 0.55 MJ/m³. The order has less symmetry than the crystal, and this is for the domain whose spins are reversed by the shortest step along b and kept by that along a.", "In meV per magnetic atom, the energy along a less that along [0 1 0.59] is made of +0.158 from spin–orbit coupling in second variation with smearing, +0.001 from removing the smearing and −0.022 from the dipolar fields between the atoms (without a sample's shape). Half the change in each element's spin–orbit energy is Y +0.003, Mn +0.162, P −0.008. That splits what two elements cause together equally between them, and would add up to the first part if second order were exact.", "Orbital moments are means over a site's atoms, projected on orthogonalised (Löwdin) atomic orbitals, in second variation, and positive where parallel to the atom's spin.", "The dipolar part is summed over the spin density of the run without spin–orbit coupling. It leaves out each atom's field on itself, taking an atom to be all the points that lie nearest to it. With touching spheres as the atoms, it would be −0.021 meV per magnetic atom, in place of −0.022.", "In its projected form, r²SCAN sees the spin density only along the direction that is being tested, so a tilt of the spins away from that direction has no exchange field.", "The finest k-mesh has 2,304 points. The directions' energies are summed on it by tetrahedra, which have no smearing but converge more slowly with the k-mesh. The density, the spin and orbital moments and the elements' shares have a Gaussian smearing of 0.1 eV. The PAW data and the cutoff, of 528 eV, are the defaults of the DFT code.", "The remaining notes are on the crystal's structure and ground state.", "In its magnetic order, a distortion strains the crystal by up to 2.6% and shifts atoms by up to 0.06 Å, which is averaged out in the structure that is given."]}, "run_times": {"this_property": ["r²SCAN single point (10 atoms, 288 k-points, spin-polarised): 40 s on 4 vCPUs (Intel Xeon).", "NumPy and SciPy, dipolar sum over the spin density: 7 s on 4 vCPUs (Intel Xeon).", "r²SCAN single point with force-theorem magnetic anisotropy, continued from the converged state (10 atoms, 288 k-points, 2,304-point k-mesh for the non-self-consistent bands, spin-polarised): 7.9 min on 4 vCPUs (Intel Xeon).", "Together these used 35 vCPU-minutes."]}}